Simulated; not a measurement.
{"fragment": "Cu(dmap)2", "formula": "CuC10H24N2O2", "abbreviations": {"dmap": "1-dimethylamino-2-propoxide, C5H12NO"}, "face": "η₂-CuAl(001)", "about": "Part of a network of reactions for the thermal atomic layer deposition of CuAl on itself. The slab was cut from the crystal at rev-vdW-DF2's lattice (a = 12.064, b = 4.085, c = 6.914 Å), and is 11.3 Å thick, with its lowest 70% of atoms held and Al and Cu outermost. That cell is monoclinic, with β = 124.9°. In rev-vdW-DF2 it had the lowest surface energy of 43 endings of 6 low-index faces that aren't polar, each in its smallest cell, at chemical potentials midway between those of the film's equilibria with its two neighbouring solids. In rev-vdW-DF2's tests of this slab with Cl, CO and an adatom, a finer k-mesh than the energies' moved an energy of adsorption by up to 0.02 eV (1.6%), a wider cell (where the site was the same) by 0.01 eV (1.1%), and more held layers by 0.05 eV (3.6%), where the percentages are of those energies' mean size. The film is taken to be this form of the crystal, though it may grow in another, or be amorphous.", "method": "Plane-wave PAW DFT. rev-vdW-DF2 made the structures and vibrations, from starts that learned potentials proposed, and r²SCAN+rVV10, optB88-vdW and RPBE are single points on those structures. optB88-vdW is close kin to rev-vdW-DF2, so their agreement shows little, and RPBE has no dispersion, so it binds large fragments too weakly. A star marks what is adsorbed. Each fragment is alone in its cell on a clean face, where a film that grows is crowded and rough. Energies are electronic, with no zero-point energy unless they say so. The slab is Al72Cu66, with its lowest 96 atoms held, in a cell of 1.48 nm² by 30 Å, with a dipole correction. Its k-mesh is 2×2 shifted for structures and 3×3 shifted for energies, which are extrapolated from a Gaussian smearing of 0.2 eV. Each energy had a search for lower electronic states. rev-vdW-DF2's also tested for a magnet, and the other methods have spin only where it found one. Free molecules and solids were relaxed in rev-vdW-DF2 too, in cells and meshes of their own, and each method has one cutoff for them and the slab. Atoms count as bonded within 1.22 times the sum of their covalent radii plus 0.1 Å, and hollows of different stacking aren't told apart. Wavenumbers are with the slab held still, so by the reduced mass the stretch of a bond to one of its atoms is too low, by up to about half where that atom is much the lighter.", "search": "The learned potential PET-MAD relaxed 112 starts, which were made by bringing the free molecule down onto the face, so a form that lies behind a barrier isn't among them. It then tried 96 changes to the lowest. Another learned potential relaxed 144 more starts. DFT relaxed 5 of the proposed structures. Its state came from none of those searches' starts, but from a second search or a saddle's descent.", "known_errors": ["Against 9 binding energies of H, O and small molecules on Ru, Rh and Ir, derived from measurements, the mean absolute error was 0.33 eV (29% of the mean size) in rev-vdW-DF2, 0.49 (43%) in r²SCAN+rVV10, 0.33 (29%) in optB88-vdW and 0.29 (25%) in RPBE. In rev-vdW-DF2, all of them were too strong. RPBE's error is mostly that of NH₃ and two alkanes, which it binds too weakly or not at all. In rev-vdW-DF2, 7 differences between them of over 0.2 eV (0.61 on average) were 25% off, and 100% had the right sign. So rev-vdW-DF2 missed our pass mark (0.2 eV and 25%, with differences under 50% off and 85% right in sign). Trends between faces are barely tested. No measured case had a halogen, a precursor or a large ligand, or was on Mo or a compound.", "In all 26 whole reactions that were checked against tabulated enthalpies (of metal halides, carbonyls and RuO₄), all four methods put the way from the gaseous precursor to the film too far uphill, by a mean 1.6 to 1.9 eV a molecule (47% to 57% of the mean size). Their spread doesn't show this error, and how it's shared among the steps is unknown.", "A random 75 early fragments were searched again, about three times as hard and from another seed. In rev-vdW-DF2 that found a state over 0.1 eV lower (3% of a mean formation energy) in 6 of them, by at most 0.8 eV. The larger ones among them had had about 50 to 65 starts on PET-MAD, where later ones have 112."], "first_starts_that_became_something_else_on_PET-MAD": {"Cu(dmap)* + dmap*": 12}, "adsorption_energy_eV": {"reaction": "Cu(dmap)2(g) → Cu(dmap)2*", "unpaired_electrons_in_the_gas": 1, "rev-vdW-DF2": -5.0, "r²SCAN+rVV10": -5.22, "optB88-vdW": -5.29, "RPBE": -2.72, "range": "2.57 eV, 56% of their mean size (0.29 eV without RPBE)", "signs": "agree"}, "formation_energy_eV": {"reaction": "Cu(solid) + 10 CH4(g) + 2 H2O(g) + 2 NH3(g) → Cu(dmap)2* + 13 H2(g)", "rev-vdW-DF2": 5.53, "r²SCAN+rVV10": 6.3, "optB88-vdW": 5.0, "RPBE": 10.37, "range": "5.37 eV, 79% of their mean size (1.30 eV without RPBE)", "signs": "agree"}, "desorption": {"about": "Whole, by detailed balance with an ideal gas, assuming that every collision sticks with no barrier, on 15 sites a nm². It may react sooner. The adsorbate's atoms vibrate harmonically on a rigid slab, with imaginary modes and those under 50 cm⁻¹ raised to that, which understates the entropy of what is loosely bound.", "°C": [200, 300, 400], "rev-vdW-DF2_zero_point_change_on_adsorbing_eV": 0.05, "free_energy_of_adsorption_at_10_Pa_eV": {"rev-vdW-DF2": [-3.41, -3.1, -2.78], "r²SCAN+rVV10": [-3.64, -3.32, -3.0], "optB88-vdW": [-3.7, -3.39, -3.07], "RPBE": [-1.13, -0.82, -0.5]}, "log10_rate_constant_per_s": {"rev-vdW-DF2": [-32.7, -23.6, -17.2], "r²SCAN+rVV10": [-35.0, -25.5, -18.9], "optB88-vdW": [-35.7, -26.1, -19.4], "RPBE": [-8.4, -3.5, -0.1], "range": [27.3, 22.6, 19.3], "range_without_RPBE": [3.0, 2.5, 2.2]}}, "in_rev-vdW-DF2": {"bonded": "Cu to 3 Al and 2 Cu; O to 1 Al (×2); N to 1 Al", "bonds_to_the_slab_Å": {"Cu1–Al(s)": [2.44, 2.74, 2.94], "Cu1–Cu(s)": [2.48, 2.64], "O8–Al(s)": [1.78], "N12–Al(s)": [2.22], "O27–Al(s)": [1.8]}, "own_bonds_Å": {"C2–C6": 1.53, "Cu1–O8": 2.21, "C6–O8": 1.41, "C6–C9": 1.54, "C9–N12": 1.5, "N12–C13": 1.48, "N12–C17": 1.49, "C21–C25": 1.52, "Cu1–O27": 2.15, "C25–O27": 1.41, "C25–C28": 1.53, "Cu1–N31": 2.2, "C28–N31": 1.48, "N31–C32": 1.47, "N31–C36": 1.47}, "bader_charge_e": -1.62, "bader_charges_e": {"Cu1": 0.13, "C2": 0.01, "C6": 0.58, "O8": -1.35, "C9": 0.27, "N12": -1.08, "C13": 0.28, "C17": 0.26, "C21": 0.01, "C25": 0.56, "O27": -1.34, "C28": 0.3, "N31": -0.94, "C32": 0.31, "C36": 0.3}, "work_function_eV": {"clean": 4.1, "with_it": 2.71}, "d_band_centre_of_the_bonded_atoms_when_clean_eV": -3.58, "largest_move_of_a_slab_atom_Å": 0.43, "wavenumbers_cm-1": "48 56 63 70 80 85 103 105 130 145 152 158 165 183 199 202 211 216 255 257 262 272 295 302 327 327 337 351 354 413 437 440 444 449 470 479 495 526 637 765 823 844 862 886 898 935 937 963 991 993 1013 1045 1060 1073 1079 1085 1087 1129 1140 1156 1158 1172 1172 1205 1231 1262 1292 1294 1329 1330 1344 1346 1349 1354 1368 1378 1386 1398 1406 1410 1418 1420 1423 1425 1425 1431 1434 1436 1438 1444 1447 1452 1464 2820 2856 2859 2865 2874 2878 2895 2902 2914 2929 2950 2974 2975 2977 2986 2990 2998 2998 3006 3007 3015 3020 3030 3056", "poses_and_their_eV_above_it_on_the_structures_mesh": [["Cu to 3 Al and 2 Cu; O to 1 Al (×2); N to 1 Al", 0.0], ["Cu to 3 Al and 2 Cu; O to 1 Al (×2)", 0.25], ["Cu to 3 Al and 2 Cu; O to 1 Al (×2)", 0.31], ["Cu to 3 Al and 2 Cu; O to 1 Al (×2)", 0.35]], "structure_Å": "Cu1 0.00 0.00 1.50; C2 2.05 -3.42 3.44; H3 2.01 -4.07 4.32; H4 2.73 -2.59 3.64; H5 2.47 -3.98 2.59; C6 0.67 -2.84 3.10; H7 0.42 -2.17 3.94; O8 0.73 -2.04 1.95; C9 -0.56 -3.76 3.15; H10 -1.42 -3.15 2.83; H11 -0.70 -4.02 4.22; N12 -0.69 -5.06 2.40; C13 0.42 -5.99 2.72; H14 0.19 -6.98 2.29; H15 1.36 -5.64 2.28; H16 0.54 -6.08 3.82; C17 -1.93 -5.69 2.94; H18 -2.10 -6.65 2.44; H19 -2.79 -5.03 2.75; H20 -1.82 -5.85 4.03; C21 -3.92 -0.50 3.35; H22 -4.41 0.18 2.64; H23 -4.22 -0.23 4.38; H24 -4.27 -1.52 3.14; C25 -2.40 -0.42 3.22; H26 -1.96 -1.10 3.99; O27 -1.92 -0.85 1.96; C28 -1.91 1.00 3.47; H29 -2.37 1.66 2.71; H30 -2.23 1.35 4.48; N31 -0.44 1.14 3.33; C32 0.27 0.54 4.47; H33 0.06 1.10 5.41; H34 1.35 0.56 4.28; H35 -0.04 -0.50 4.62; C36 -0.09 2.57 3.28; H37 -0.60 3.06 2.44; H38 1.00 2.68 3.12; H39 -0.37 3.08 4.23; Cu(s) -0.21 -0.42 -1.10; Al(s) -2.42 -1.10 0.25; Cu(s) 1.93 0.35 -0.02; Al(s) -0.06 1.85 -0.08; Al(s) 1.20 -2.11 0.24; Al(s) -1.04 -4.94 0.21"}, "run_times": ["a search for a fragment's poses with the learned potential PET-MAD (177 atoms): 2,528 s on 16 vCPUs (AMD EPYC).", "relaxations with a learned potential, and not DFT (177 atoms): 63 s on one shared H100.", "rev-vdW-DF2 relaxation of a slab, 6 runs (138 to 177 atoms): 83 to 676 s each on 16 vCPUs (AMD EPYC, Intel Xeon).", "rev-vdW-DF2 single point on a slab, with a search for lower electronic states, 3 runs (138 to 177 atoms): 58 to 892 s each on 16 vCPUs (AMD EPYC, Intel Xeon).", "r²SCAN+rVV10 single point on a slab, with a search for lower electronic states, 2 runs (138 to 177 atoms): 311 to 1,117 s each on 16 vCPUs (AMD EPYC, Intel Xeon).", "optB88-vdW single point on a slab, with a search for lower electronic states, 2 runs (138 to 177 atoms): 108 to 238 s each on 16 vCPUs (AMD EPYC, Intel Xeon).", "RPBE single point on a slab, with a search for lower electronic states, 2 runs (138 to 177 atoms): 85 to 166 s each on 16 vCPUs (AMD EPYC, Intel Xeon).", "rev-vdW-DF2 force constants of an adsorbate by finite differences in the DFT code, 7 runs (177 atoms): 1,086 to 4,164 s each on 16 vCPUs (AMD EPYC, Intel Xeon)."]}